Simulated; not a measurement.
{"formula": "HfNbZn4", "space_group": "F-43m", "property": "plasma frequency and Fermi velocity", "method": {"name": "r²SCAN", "program": "The DFT code and BoltzTraP2 26.3.1", "known_error": "In our tests on 28 metals, its plasma frequencies missed the measured ones by 13% in the median and were mostly too high, most of all in the magnets Fe and FeSn, at 1.7 and 2.6 times the measured."}, "notes": ["BoltzTraP2 interpolated the bands from 826 irreducible k-points. The sums over the Fermi surface are at 300 K, without spin–orbit coupling. The plasma frequency is Drude's, unscreened. All electrons are taken to have one mean free path λ, which isn't calculated. Correlations that make electrons heavier are left out.", "These are the figures of the magnetic order that is given, and can change much with that order.", "The remaining notes are on the crystal's structure and ground state.", "r²SCAN can give a metal moments that are too large, or that the real one lacks, and can choose the wrong order."], "caution": "The crystal's structure or ground state is in some doubt; see the notes after the results.", "structure": {"cell": {"a": 7.184}, "sites": [["Hf", "4a", 0, 0, 0], ["Nb", "4c", 0.25, 0.25, 0.25], ["Zn", "16e", 0.6246, 0.6246, 0.6246]], "relaxed_in": "r²SCAN", "starting_structure": "a calculated one from the Alexandria database"}, "values": {"plasma_frequency_eV": 2.65, "rms_fermi_velocity_1e5_m_per_s": 2.76, "resistivity_times_mean_free_path_1e-16_ohm_m2": 21.4}, "ground_state": {"method": "r²SCAN", "program": "dft", "energy_above_hull_meV_per_atom": 13, "magnetic_order": "antiferromagnetic"}, "notes_on_the_results": {"notes": ["On their own k-mesh, these sums have 0.54 states per eV and atom at the Fermi level.", "The remaining notes are on the crystal's structure and ground state.", "In its magnetic order, a distortion strains the crystal by up to 0.9% and shifts atoms by up to 0.02 Å, which is averaged out in the structure that is given."]}, "run_times": {"this_property": ["r²SCAN single point with band energies, 7 runs (12 atoms, 500 k-points, spin-polarised): from 17 s (bands at 58 k-points) to 2.0 min (bands at 826 k-points) on 16 vCPUs, summing to 7.5 min.", "BoltzTraP2, band interpolation and Boltzmann transport, 4 runs (12 atoms, 12 bands): from 5 s (58 irreducible k-points) to 8 s (826 irreducible k-points) on 4 vCPUs (AMD EPYC), summing to 23 s.", "Together these used 2.0 vCPU-hours."]}}